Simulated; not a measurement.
{"formula": "BaW16O42(P2O7)2", "space_group": "C2/m", "property": "orbital make-up of the electronic states", "method": {"name": "r²SCAN+U (U = 3 eV on W), with Löwdin's projections of the states", "program": "our DFT code", "known_error": "In our tests on eleven compounds of Cr to Ni, VASP's U, which acts on other orbitals than our DFT code's, gave the d states 1 to 9 points more of the valence edge, in one made the lowest empty state another band's, and moved the d states' centre up by up to 0.4 eV and the anion's p down by up to 0.6 in the five where those were compared, while another choice of orbitals often changes a share by 10 to 60% of itself."}, "notes": ["Our DFT code projects the states on free atoms' orbitals, made orthogonal by Löwdin's method, and our own script averages over energy, so counts and shares are approximate.", "A shell's centre is the mean energy of the middle 80% of its filled states, over all its element's atoms, and its marks are the means around their 10% and 90% points. Its count includes its share of the bonds, so a formally empty shell has one too.", "Energies are from the Fermi level, and states are counted down to −12 eV, or −17 for Ba 5p. A shell may have gaps between its marks, so its centre is a mean and needn't be a level. Weight in a distant band can pull a mark far out, and the centre too.", "The U lowers the filled states of the shell that it acts on and raises the empty ones, so these figures depend on its size.", "Densities of states are of both spins, and are converged to about 5%, except beside narrow peaks and in dips. Those at the Fermi level are averaged over about 0.1 eV, so beside a steep edge they take in its tail.", "The rest of the states lies in shells that aren't named, such as most elements' outer s, or in no orbital, as between the atoms. Most metals' empty p shells aren't projected on, so their neighbours' counts and shares take in part of that weight.", "The empty d shell of Ba is projected on for the shares, and not for the counts.", "The d shell of Ba is wide enough to take in part of the neighbours' states, so its weight at the Fermi level can be too high.", "These states are calculated without spin–orbit coupling, which would split Ba 5p and W 5d."], "caution": "Some of these results are doubtful; see the notes after them.", "values": {"filled_shells": {"Ba 5p": {"electrons_per_atom": 6.0, "centre_eV": -13.64, "lower_mark_eV": -13.9, "upper_mark_eV": -12.6}, "W 5d": {"electrons_per_atom": 3.1, "centre_eV": -6.6, "lower_mark_eV": -9.1, "upper_mark_eV": -2.1}, "P 3p": {"electrons_per_atom": 0.9, "centre_eV": -8.39, "lower_mark_eV": -10.3, "upper_mark_eV": -5.4}, "O 2p": {"electrons_per_atom": 4.8, "centre_eV": -5.57, "lower_mark_eV": -8.6, "upper_mark_eV": -3.4}}, "states_at_the_fermi_level_per_eV_per_atom": 0.11, "mean_states_per_eV_per_atom_in_ranges_from_the_fermi_level": {"−1.5 to 0 eV": 0.052, "−0.3 to 0 eV": 0.098, "0 to 0.3 eV": 0.13, "0 to 1.5 eV": 0.27}, "shares_at_the_fermi_level_percent": {"W 5d": 82, "O 2p": 16, "the rest": 2}, "states_at_the_fermi_level_per_eV_per_atom_of_its_element": {"Ba 5d": 0.002, "W 5d": 0.42, "P 3p": 0.003, "O 2p": 0.024}}, "structure": {"cell": {"a": 17.152, "b": 7.515, "c": 17.955, "beta": 114.68}, "sites": [["Ba", "2a", 0, 0, 0], ["W", "8j", 0.1032, 0.2535, 0.8566], ["W", "8j", 0.1129, 0.2492, 0.6499], ["W", "8j", 0.1293, 0.2491, 0.4494], ["W", "8j", 0.1423, 0.2507, 0.2436], ["P", "8j", 0.1698, 0.2982, 0.0642], ["O", "4f", 0.25, 0.25, 0.5], ["O", "4i", 0.1001, 0, 0.8569], ["O", "4i", 0.1223, 0, 0.2335], ["O", "4i", 0.1254, 0, 0.6677], ["O", "4i", 0.1288, 0, 0.437], ["O", "4i", 0.358, 0, 0.9417], ["O", "4i", 0.3597, 0, 0.7778], ["O", "4i", 0.373, 0, 0.1162], ["O", "4i", 0.375, 0, 0.5477], ["O", "4i", 0.3829, 0, 0.353], ["O", "8j", 0.0043, 0.2431, 0.3972], ["O", "8j", 0.0102, 0.2709, 0.1766], ["O", "8j", 0.108, 0.2714, 0.76], ["O", "8j", 0.1168, 0.2205, 0.9791], ["O", "8j", 0.1244, 0.2296, 0.552], ["O", "8j", 0.1309, 0.2712, 0.3377], ["O", "8j", 0.1365, 0.2123, 0.1217], ["O", "8j", 0.2357, 0.2147, 0.9112], ["O", "8j", 0.243, 0.2632, 0.7133]], "relaxed_in": "r²SCAN+U (U = 3 eV on W)", "starting_structure": "a measured one from the Crystallography Open Database"}, "ground_state": {"method": "r²SCAN+U", "program": "our DFT code", "energy_above_hull_meV_per_atom": 5, "magnetic_order": "none"}, "notes_on_the_results": {"notes": ["What a shell has below the lowest energy that is counted, as in the 2s bands of N, O and F, is left out, so its count can be short. That limit may run through a band here, so the marks and centres of P 3p may depend on it.", "Within 1.5 eV of the Fermi level the density of states, per eV and atom and averaged over about 0.1 eV, is highest (0.51) at +1.35 eV. Unaveraged, it is under 0.002, as in a gap or a very light band, from about −2.32 to −0.72 eV.", "The remaining notes are on the crystal's structure and ground state.", "The ground state's Fermi level lies about 0.7 eV above a gap of about 1.6 eV, with 6 electrons between them for every 77 atoms.", "The crystal comes out as a metal with its U, which suits insulators: a U favours moments, and an order of charges or orbitals that would open a gap can be missed."]}, "run_times": {"this_property": ["Our DFT code, r²SCAN+U single point with density of states, 2 runs (77 atoms, 6×6×6 k-mesh, 10×10×10 k-mesh for the density of states): 11 to 42 min each on 32 vCPUs.", "Of these, the runs added for the analysis of the shells (methods run: r²SCAN+U) used 5.9 vCPU-hours.", "Of these, the runs added for the analysis of the Fermi level (methods run: r²SCAN+U) used 22 vCPU-hours.", "A calculation may also rest on runs that weren't added for it."]}}